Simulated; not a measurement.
{"formula": "Ta6VPt", "space_group": "Pm-3", "property": "surface energy and work function", "of": {"face": "(1 1 1)", "terminations": ["V, with 3 Ta at 0.75 Å beneath it as cut", "3 Ta, with Pt at 0.74 Å beneath it as cut"]}, "method": {"name": "r²SCAN on a slab", "program": "dft"}, "notes": ["The cut breaks 32.5 Ta–Ta (2.60 to 3.16 Å), 13.0 Ta–Pt (2.89 Å) and 13.0 Ta–V (2.88 Å) bonds per nm², for the two new faces together.", "The slab's two sides differ, so its energy and stress are their means, and any pair of numbers is in the order of the terminations.", "The slab is bare and stoichiometric. A learned potential (PET-OMat) chose its cut and starting positions, from which r²SCAN relaxed it, with its middle held.", "The values leave out spin–orbit coupling.", "The remaining notes are on the crystal's structure and ground state.", "r²SCAN can give a metal moments that are too large, or that the real one lacks, and can choose the wrong order."], "caution": "Some of these results are doubtful; see the notes after them.", "values": {"mean_surface_energy_J_per_m2": null, "work_function_eV": null}, "structure": {"cell": {"a": 5.163}, "sites": [["Ta", "6f", 0.2486, 0, 0.5], ["V", "1a", 0, 0, 0], ["Pt", "1b", 0.5, 0.5, 0.5]], "relaxed_in": "r²SCAN", "starting_structure": "a calculated one from the Alexandria database", "slab": {"atoms": 64, "thickness_A": 11.9, "surface_cell": {"a": 7.3, "b": 12.65, "gamma": 90.0}}}, "ground_state": {"method": "r²SCAN", "program": "dft", "energy_above_hull_meV_per_atom": 16, "magnetic_order": "antiferromagnetic", "kind_of_order_is_decided_in_this_method": false}, "notes_on_the_results": {"notes": ["Those differ slightly, which adds to the error of any difference between the runs, and can by itself fail a check.", "The slab, or the cell that it's set against, may not have kept the crystal's state of spins and orbitals. So its figures are unreliable, and none is given as a value.", "The remaining notes are on the crystal's structure and ground state.", "The magnetic order is undecided, since the lowest states are too close to rank with confidence."], "on_the_method": {"known_error": "None applies, since it gives no value."}}, "run_times": {"this_property": ["The learned potential PET-OMat, first guess at the structure, which DFT may not use (16 atoms): 12 s on 4 vCPUs (Intel Xeon).", "The learned potential PET-OMat, screening and relaxations of candidate slabs, 3 runs (at most 96 atoms): from 43 s (1 face) to 2.1 min (7 faces) on 16 vCPUs, summing to 3.7 min.", "r²SCAN relaxation in a fixed cell, 6 runs (spin-polarised, cell with vacuum): from 96 s (16 atoms, 49 k-points, 6 steps) to 17 min (48 atoms, 20 k-points, 7 steps) on 16 vCPUs (Intel Xeon), summing to 60 min.", "r²SCAN single point, 10 runs (spin-polarised): from 1.7 min (16 atoms, 847 k-points) to 23 min (64 atoms, 40 k-points, cell with vacuum) on 16 vCPUs (Intel Xeon), summing to 82 min.", "r²SCAN relaxation in a fixed cell, 2 runs (48 atoms, 20 k-points, spin-polarised, cell with vacuum, 5 steps): 2.6 to 3.1 h each on 16 vCPUs (Intel Xeon).", "r²SCAN single point (48 atoms, 48 k-points, spin-polarised, cell with vacuum): 92 min on 16 vCPUs (Intel Xeon).", "Together these used 154 vCPU-hours.", "These runs were for 7 cuts of its faces together."]}}